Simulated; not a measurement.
{"formula": "Ag2HgSnTe4", "space_group": "I-42m", "property": "surface energy and work function", "of": {"face": "(1 1 0)", "termination": "half a plane of Ag2Te2, with HgSnTe2 at 2.25 Å beneath it as cut"}, "method": {"name": "r²SCAN+rVV10 on a slab", "program": "dft"}, "notes": ["The cut leaves half of one plane on each side, and a face that ends in a whole plane can have very different values.", "The cut breaks 6.8 Ag–Te (2.75 Å) and 3.4 Hg–Te (2.85 Å) bonds per nm², for the two new faces together.", "The slab is bare and stoichiometric. A learned potential (PET-OMat) chose its cut and starting positions, from which r²SCAN+rVV10 relaxed it.", "The values leave out spin–orbit coupling.", "The remaining notes are on the crystal's structure and ground state.", "r²SCAN+rVV10 puts Cu's and Ag's filled d levels too high, so such a compound's gap is typically 0.6 to 1.1 eV too narrow, and can close."], "caution": "Some of these results are doubtful; see the notes after them.", "values": {"surface_energy_J_per_m2": null, "work_function_eV": null}, "structure": {"cell": {"a": 6.433, "c": 12.883}, "sites": [["Ag", "4d", 0, 0.5, 0.25], ["Hg", "2a", 0, 0, 0], ["Sn", "2b", 0, 0, 0.5], ["Te", "8i", 0.2457, 0.2457, 0.3706]], "relaxed_in": "r²SCAN+rVV10", "starting_structure": "a calculated one, made by putting other elements into a structure from the Materials Project or the Crystallography Open Database and relaxing it with the learned potential PET-OMat", "slab": {"atoms": 24, "thickness_A": 13.6, "surface_cell": {"a": 7.89, "b": 7.89, "gamma": 109.5}}}, "ground_state": {"method": "r²SCAN+rVV10", "program": "dft", "energy_above_hull_meV_per_atom": 20, "magnetic_order": "none"}, "notes_on_the_results": {"notes": ["More than 3.5 Å below the face, neighbouring atoms move 0.5 Å against each other as the slab relaxes, so it may no longer be a piece of this crystal. So its figures are unreliable, and none is given as a value."], "on_the_method": {"known_error": "None applies, since it gives no value."}}, "run_times": {"this_property": ["The learned potential PET-OMat, first guess at the structure, which DFT may not use (8 atoms): 8 s on 4 vCPUs (Intel Xeon).", "The learned potential PET-OMat, screening and relaxations of candidate slabs, 3 runs (at most 112 atoms): from 47 s (1 face) to 4.9 min (13 faces) on 16 vCPUs (AMD EPYC), summing to 7.1 min.", "r²SCAN+rVV10 relaxation in a fixed cell (16 atoms, 36 k-points, cell with vacuum, 5 steps): 4 s on one H100 GPU.", "r²SCAN+rVV10 relaxation in a fixed cell (48 atoms, 18 k-points, cell with vacuum, 8 steps): 3.8 min on 16 vCPUs (AMD EPYC).", "r²SCAN+rVV10 single point, 3 runs: from 98 s (16 atoms, 81 k-points, cell with vacuum) to 10 min (16 atoms, 432 k-points) on 4 vCPUs (Intel Xeon), summing to 14 min.", "r²SCAN+rVV10 single point (48 atoms, 36 k-points, cell with vacuum): 7 s on one H100 GPU.", "r²SCAN+rVV10 single point with band energies (16 atoms, 81 k-points, bands at 16 k-points, cell with vacuum): 48 s on 16 vCPUs (Intel Xeon).", "r²SCAN+rVV10 relaxation in a fixed cell, 2 runs (24 atoms, 25 k-points, cell with vacuum): 86 s (8 steps) and 96 s (6 steps) on 16 vCPUs.", "r²SCAN+rVV10 single point, 2 runs: 2.2 min (8 atoms, 735 k-points) and 2.9 min (24 atoms, 49 k-points, cell with vacuum) on 4 vCPUs (Intel Xeon 6975P-C).", "r²SCAN+rVV10 single point (24 atoms, 49 k-points, cell with vacuum): 2.0 min on 16 vCPUs (Intel Xeon).", "Together these used 5.8 vCPU-hours and 12 s of an H100.", "These runs were for 4 cuts of its faces together."]}}